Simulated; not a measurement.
{"formula": "AuZr6N4", "space_group": "Cmcm", "property": "optical response and colour of a metal", "method": {"name": "r²SCAN", "program": "dft", "known_error": "In our tests on 21 metals, its reflectance near 633 nm missed the measured one by 4 percentage points in the median, but by 19 to 28 in copper, TiN and AuAl₂, and in an earlier test by 38 in VN."}, "notes": ["The spectrum is that of independent particles, without local fields or spin–orbit coupling. The free electrons' damping isn't calculated, but taken as 0.1 eV. The transitions between bands are smeared by 0.1 eV, and their lifetimes, which would smooth peaks and dips, are left out.", "A reflectance is a flat surface's at normal incidence, and the colour is that of its mirror reflection in daylight. They and ε are means over polarisations. The film is free-standing and has that mean ε, and the sunlight is AM1.5G. The sphere is far smaller than the wavelength, and a value for a range is a mean over photon energy.", "The lowest plasmon is taken as the first energy at which ε₁ rises through zero with an ε₂ under 2, or under 5 if that zero is sharp. The strongest peak of energy loss can lie far higher. Over 8 eV ε₁ often grazes zero, so the plasmon can be many eV wide, and another zero could have counted. Its energy hasn't been tested against measurement."], "values": {"unscreened_plasma_energy_of_free_electrons_eV": 3.09, "least_unscreened_plasma_energy_over_polarisations_eV": 2.41, "polarisation_of_plasmon_and_onset": "along a", "lowest_plasmon_eV": 15.35, "interband_onset_eV": null, "reflectance_percent": {"450 nm": 48, "550 nm": 54, "633 nm": 58, "650 nm": 59}, "permittivity_at_633_nm": {"ε1": -4.1, "ε2": 18}, "interband_ε2": {"0.5 eV": 84, "0.75 eV": 51, "1 eV": 37, "1.25 eV": 27, "1.5 eV": 23, "2 eV": 17, "3 eV": 9.6, "5 eV": 6.5}, "plasmonic_quality_−ε1/ε2_at_633_nm": 0.23, "colour_CIELAB": {"L*": 79, "a*": 0, "b*": 5, "C*": 5}, "sunlight_absorbed_by_an_opaque_piece_percent": 41, "daylight_through_a_10_nm_film_percent": 28, "width_of_hyperbolic_range_eV": 0.0, "absorption_of_a_small_sphere_in_water_um2_per_um3": {"400 to 700 nm": 21, "700 to 1350 nm": 5.2}, "mean_interband_ε2_from_800_to_2500_nm": 41}, "structure": {"cell": {"a": 3.331, "b": 11.124, "c": 17.317}, "sites": [["Au", "4c", 0, 0.1573, 0.25], ["Zr", "4a", 0, 0, 0], ["Zr", "4c", 0, 0.8552, 0.25], ["Zr", "8f", 0, 0.2777, 0.0785], ["Zr", "8f", 0, 0.4646, 0.6469], ["N", "8f", 0, 0.0951, 0.6204], ["N", "8f", 0, 0.3609, 0.5389]], "relaxed_in": "r²SCAN", "starting_structure": "a calculated one from the Alexandria database"}, "ground_state": {"method": "r²SCAN", "program": "dft", "energy_above_hull_meV_per_atom": 32, "magnetic_order": "none"}, "notes_on_the_results": {"notes": ["The free electrons' plasma energy is 3.09 eV (3.6 along a, 3.1 along b and 2.4 along c). The plasmon is given for light polarised along a, where the crystal conducts best. That polarisation's ε₁ first rises through zero at 3.55 eV, but with an ε₂ of 5.5 that is too damped to count as a plasmon. The lowest zero that is sharp, or has little loss, is the plasmon at 15.35 eV.", "For light polarised along a, the ε₂ of the transitions between bands is already over 1 at 0.3 eV, the lowest energy that is looked at, so no onset is given. A clear window, in which it stays under 1 just above the plasmon, is looked for only where the plasmon lies under 5 eV.", "At 633 nm, by axis, ε is −6.0 + 15i along a, −6.7 + 16i along b and 0.43 + 24i along c. Depending on the polarisation, it reflects 58% along a, 60% along b and 56% along c, a contrast of 4 points.", "The absorption of a small sphere of it in water has no strong, clear peak between 0.5 and 5 eV. The sphere's plasmon needs ε₁ near −3.5 and a small ε₂.", "From 0.83 eV to 1.98 eV, ε₁ is negative for one polarisation and positive for another, and that is the widest of several such stretches. But to count as hyperbolic it has to be larger in size than ε₂ in both, and no such range is 0.05 eV wide. Within that stretch it comes nearest at 1.48 eV, where ε is −11 + 21i along a, −3.4 + 24i along b and 6.0 + 26i along c."]}, "run_times": {"this_property": ["r²SCAN single point with independent-particle optics (22 atoms, 216 k-points, 108-point k-mesh for the optics, 270 bands, k·p interpolation between the k-points): 2.2 min on 16 vCPUs (Intel Xeon)."]}}